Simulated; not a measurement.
{"guest": "Zr", "face": "Pt(111)", "about": "Zr in place of Pt, from the face inwards. That bears on whether it gathers at the face of a growing film of Pt, or is buried in it.", "method": "Plane-wave PAW DFT in VASP 6.6.1, with its usual datasets at 450 eV. rev-vdW-DF2 made the structures, from the proposals of the learned potential PET-MAD. RPBE, BEEF-vdW and r²SCAN+rVV10 are single points on those, with all lengths scaled to each one's own lattice. The face is an ideal one, in a small cell with no other defect, and energies are electronic unless they say otherwise. The slab is Pt42, 11.4 Å thick with its lowest 14 atoms held, in a cell of 0.47 nm² by 24.9 Å. Its k-mesh is 3×3 for structures and 5×5 for energies, which are extrapolated from a Gaussian smearing of 0.2 eV, and have a dipole correction. The slab's runs have no spin, and each state was tested for a magnet from one start in rev-vdW-DF2. Against rev-vdW-DF2's, lengths are +1.0% in RPBE, +1.1% in BEEF-vdW, -0.4% in r²SCAN+rVV10. The guest is counted from solid Zr, and the atom that it replaces from solid Pt.", "search": "One Pt atom was replaced in each of 3 of its planes. At each site, PET-MAD relaxed 32 starts up to 1.5 Å off the site, and DFT the lowest one or two that stayed within 2.4 Å of it and left the other atoms on theirs. Any structure in which whole planes of the film had slid was set aside, even if lower, since these values are for the unfaulted film. The guest may be lower between the atoms, on top of the face, or where a neighbour has filled the site, none of which is sought here, and nor is any barrier.", "known_errors": ["Our check against measurements, mostly quoted ones, had only lone atoms in pure metals, with no halogen and only two on a lattice site. It added the interstitials' zero-point energies. For the deepest H's energy against the enthalpy of solution in the bulk, in 14 cases (H), rev-vdW-DF2 was off by a mean 0.11 eV (24% of their mean size), and by 21% in the changes between them, which met our mark. The first figure is 42% in RPBE, 52% in BEEF-vdW and 23% in r²SCAN+rVV10. For the face's state against the deepest, beside the enthalpy of segregation, in 15 cases (C, S, Si and H), rev-vdW-DF2 was off by a mean 0.29 eV (23% of their mean size), and by 56% in the changes between them, which missed our mark. The first figure is 25% in RPBE, 25% in BEEF-vdW and 30% in r²SCAN+rVV10. Those on a lattice site were off by 0.70 eV (50%) and 0.75 eV (79%), against measurements that we had marked beforehand as weak.", "In random samples, the differences between a case's states and tops moved by a mean 0.01 eV (1% of their mean size) and at most 0.10 eV, in 174 cases, with two more k-points each way in rev-vdW-DF2. Lone atoms' formation energies then moved by a mean 0.01 eV (1% of their mean size) and at most 0.14 eV, in 171 cases. The Bader charges' grid wasn't tested.", "Our DFT code, a second code with its own datasets, differed on the energies between states and tops by a mean 0.02 eV (1% of their mean size) and at most 0.14 eV, in 122 cases, and in r²SCAN+rVV10 by a mean 0.02 eV (1% of their mean size) and at most 0.15 eV, in 122 cases. It didn't repeat the formation energies.", "On lattice sites, a larger slab moved those differences in rev-vdW-DF2 by a mean 0.11 eV (13% of their mean size) and at most 0.53 eV, in 18 cases, and the formation energies by a mean 0.09 eV (5% of their mean size) and at most 0.59 eV, in 20 cases.", "Between the atoms, a larger slab moved those differences in rev-vdW-DF2 by a mean 0.08 eV (4% of their mean size) and at most 0.37 eV, in 9 cases, and the formation energies by a mean 0.05 eV (4% of their mean size) and at most 0.20 eV, in 9 cases.", "With three times the starts, on the same potential, 1 of 119 states and 1 of 15 tops were new or over 0.05 eV lower."], "sites": [{"site_under_the_outermost_atoms_Å": 0.0, "the_guest_lies": "in the site", "formation_energy_eV": {"rev-vdW-DF2": -3.89, "RPBE": -3.66, "BEEF-vdW": -3.68, "r²SCAN+rVV10": -4.13, "range": "0.47 eV, 12% of their mean size", "signs": "agree"}, "energy_over_that_at_4.6_Å_eV": {"rev-vdW-DF2": 0.5, "RPBE": 0.62, "BEEF-vdW": 0.64, "r²SCAN+rVV10": 0.53, "range": "0.14 eV, 24% of their mean size", "signs": "agree"}, "in_rev-vdW-DF2": {"move_off_the_site_Å": 0.06, "height_over_the_clean_face's_outermost_atoms_Å": 0.06, "nearest_neighbours_Å": {"Pt": [2.79, 2.79, 2.79, 2.8, 2.8, 2.8, 2.8, 2.8, 2.81]}, "bader_charge_e": 1.78, "largest_move_of_a_film_atom_Å": 0.07, "it_and_its_neighbours_Å": "Zr 0.00 0.00 0.06; Pt 0.55 2.73 0.02; Pt 2.09 -1.85 0.02; Pt -2.64 -0.89 0.02; Pt 0.52 -1.52 -2.24; Pt 1.05 1.21 -2.24; Pt -1.57 0.31 -2.24; Pt 2.67 0.86 0.01; Pt -2.08 1.88 0.01; Pt -0.59 -2.74 0.01"}}, {"site_under_the_outermost_atoms_Å": 2.3, "the_guest_lies": "in the site", "formation_energy_eV": {"rev-vdW-DF2": -4.86, "RPBE": -4.73, "BEEF-vdW": -4.75, "r²SCAN+rVV10": -5.16, "range": "0.43 eV, 9% of their mean size", "signs": "agree"}, "energy_over_that_at_4.6_Å_eV": {"rev-vdW-DF2": -0.47, "RPBE": -0.45, "BEEF-vdW": -0.43, "r²SCAN+rVV10": -0.5, "range": "0.07 eV, 15% of their mean size", "signs": "agree"}, "in_rev-vdW-DF2": {"move_off_the_site_Å": 0.16, "height_over_the_clean_face's_outermost_atoms_Å": -2.15, "nearest_neighbours_Å": {"Pt": [2.75, 2.76, 2.76, 2.78, 2.78, 2.78, 2.79, 2.8, 2.8, 2.88, 2.88, 2.88]}, "bader_charge_e": 1.83, "largest_move_of_a_film_atom_Å": 0.09, "it_and_its_neighbours_Å": "Zr 0.00 0.00 -2.15; Pt -1.06 -1.21 0.09; Pt -0.52 1.53 0.09; Pt 1.59 -0.31 0.09; Pt -2.63 -0.87 -2.30; Pt 2.07 -1.84 -2.30; Pt 0.56 2.72 -2.30; Pt -0.58 -2.73 -2.29; Pt -2.07 1.87 -2.29; Pt 2.66 0.86 -2.29; Pt 0.51 -1.51 -4.54; Pt 1.05 1.20 -4.54; Pt -1.57 0.31 -4.54"}}, {"site_under_the_outermost_atoms_Å": 4.6, "the_guest_lies": "in the site", "formation_energy_eV": {"rev-vdW-DF2": -4.39, "RPBE": -4.28, "BEEF-vdW": -4.32, "r²SCAN+rVV10": -4.67, "range": "0.39 eV, 9% of their mean size", "signs": "agree"}, "in_rev-vdW-DF2": {"move_off_the_site_Å": 0.05, "height_over_the_clean_face's_outermost_atoms_Å": -4.52, "nearest_neighbours_Å": {"Pt": [2.77, 2.77, 2.77, 2.79, 2.79, 2.79, 2.79, 2.79, 2.79, 2.8, 2.81, 2.81]}, "bader_charge_e": 1.79, "largest_move_of_a_film_atom_Å": 0.08, "it_and_its_neighbours_Å": "Zr 0.00 0.00 -4.52; Pt -1.07 -1.22 -2.28; Pt 1.59 -0.31 -2.28; Pt -0.52 1.54 -2.28; Pt -2.08 1.85 -4.55; Pt -0.56 -2.73 -4.55; Pt 2.64 0.88 -4.55; Pt 0.56 2.73 -4.55; Pt -2.64 -0.88 -4.55; Pt 2.08 -1.85 -4.55; Pt 1.05 1.21 -6.83; Pt -1.57 0.31 -6.83; Pt 0.52 -1.52 -6.83"}}], "run_times": ["rev-vdW-DF2 single points on a crystal at several volumes in VASP, 2 runs (1 to 2 atoms): 289 to 353 s each on 16 vCPUs (Intel Xeon).", "RPBE single points on a crystal at several volumes in VASP, 2 runs (1 to 2 atoms): 21 to 52 s each on 16 vCPUs (AMD EPYC, Intel Xeon).", "BEEF-vdW single points on a crystal at several volumes in VASP, 2 runs (1 to 2 atoms): 356 to 467 s each on 16 vCPUs (AMD EPYC, Intel Xeon).", "r²SCAN+rVV10 single points on a crystal at several volumes in VASP, 2 runs (1 to 2 atoms): 132 to 272 s each on 16 vCPUs (AMD EPYC).", "a search with the learned potential PET-MAD, 4 runs (42 atoms): 36 to 53 s each on 16 vCPUs (AMD EPYC).", "rev-vdW-DF2 relaxation of a slab in VASP, with the learned potential PET-MAD choosing the steps, 5 runs (42 atoms): 363 to 674 s each on 16 vCPUs (AMD EPYC, Intel Xeon).", "rev-vdW-DF2 single point on a slab in VASP, with Bader's charges by critic2, 4 runs (42 atoms): 274 to 565 s each on 16 vCPUs (Intel Xeon).", "RPBE, BEEF-vdW and r²SCAN+rVV10 single points on a slab in VASP, 4 runs (42 atoms): 2,495 to 2,865 s each on 16 vCPUs (AMD EPYC, Intel Xeon).", "rev-vdW-DF2 test for spin in VASP, 4 runs (42 atoms): 726 to 1,342 s each on 16 vCPUs (AMD EPYC, Intel Xeon)."]}